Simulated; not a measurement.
{"formula": "SeF4", "space_group": "P2_12_12_1", "property": "band gap under pressure", "method": {"name": "r²SCAN+rVV10, from cells of slightly less and more volume with the shape and atoms relaxed, at 0 K", "program": "dft", "known_error": "In our tests of r²SCAN on nine mostly stiff crystals without moments, the gap's dE/d ln V was on average 1.0 eV from the measured one and its dE/dP 7 meV per GPa, though a soft crystal's error per GPa can be many times that."}, "notes": ["Its molecules, chains or layers are only weakly bound to one another, so the modulus, and any slope per GPa, is rough.", "The remaining notes are on the crystal's structure and ground state.", "In a crystal of molecules, the gap in r²SCAN+rVV10 was typically 35 to 45% narrower than by G₀W₀ in our tests."], "caution": "Some of these results are doubtful; see the notes after them.", "values": {"gap_slope_with_pressure_meV_per_GPa": 25.8, "gap_slope_with_log_volume_eV": -0.32, "least_direct_gap_slope_with_log_volume_eV": -0.47, "hydrostatic_bulk_modulus_GPa": 12.5}, "structure": {"cell": {"a": 4.683, "b": 5.396, "c": 11.505}, "sites": [["Se", "4a", 0.1628, 0.0894, 0.125], ["F", "4a", 0.0266, 0.801, 0.1902], ["F", "4a", 0.0601, 0.9328, 0.72], ["F", "4a", 0.1417, 0.6502, 0.5603], ["F", "4a", 0.1822, 0.0932, 0.5225]], "relaxed_in": "r²SCAN+rVV10", "starting_structure": "a calculated one from the Materials Project"}, "ground_state": {"method": "r²SCAN+rVV10", "program": "dft", "energy_above_hull_meV_per_atom": 0, "band_gap_eV": 4.98, "magnetic_order": "none"}, "notes_on_the_results": {"notes": ["With 2% less and more volume (steps of 0.02 in ln V), and the shape and atoms relaxed, the pressure changes by +0.27 and −0.23 GPa, which is a bulk modulus of 12.5 GPa. Each 1% of volume changes a by 0.69%, b by 0.35% and c by −0.04%.", "The r²SCAN+rVV10 gap changes by +8 meV when squeezed and by −5 meV when stretched, so dE/d ln V is −0.32 eV and dE/dP is 25.8 meV per GPa.", "The least direct gap changes by +11 meV when squeezed and by −8 meV when stretched, so its dE/d ln V is −0.47 eV and its dE/dP is 37.6 meV per GPa.", "A slope of under 1 eV in the volume is within the method's error, so even its sign is unsure."]}, "run_times": {"this_property": ["r²SCAN+rVV10 relaxation in a fixed cell, 8 runs (20 atoms, 144 k-points): from 12 s (2 steps) to 54 s (5 steps) on 16 vCPUs, summing to 4.2 min.", "r²SCAN+rVV10 single point with band energies, 3 runs (20 atoms, bands at 36 k-points): from 6 s (32 k-points) to 10 s (40 k-points) on 16 vCPUs, summing to 26 s.", "Together these used 75 vCPU-minutes."]}}